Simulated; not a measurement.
{"formula": "ZrO2", "space_group": "P2_1/c", "property": "dielectric response", "method": {"name": "r²SCAN perturbation theory, at 0 K", "program": "dft", "known_error": "In our tests against measurements, in r²SCAN, electronic permittivities under 5, in transition metals' compounds, were typically 10% off (4 crystals), and static ones from 20 to 40 were 16% off (20, mostly measured at room temperature)."}, "notes": ["The indices and the reflectance, at normal incidence, hold well below the gap and above the vibrations, and the polarisability is by Clausius and Mossotti's relation. A single permittivity is a mean over directions, and the single index and the reflectance follow from the mean electronic permittivity. The principal indices are listed lowest first, and the birefringence is their spread.", "Tensors have x along a and y in the plane of a and b, and a Born tensor is that of the atom at its site's listed position, with a row for each direction of the field. An element's sites are numbered in the structure's order.", "The listed frequencies are harmonic, at Γ and transverse, with each degenerate set given once. Stability away from Γ wasn't calculated.", "The remaining notes are on the crystal's structure and ground state.", "The gap in r²SCAN is typically 20 to 30% too narrow, by our tests."], "caution": "Some of these results are doubtful; see the notes after them.", "values": {"static_permittivity": 20.1, "electronic_permittivity": 4.85, "ionic_permittivity": 15.2, "refractive_index": 2.2, "principal_refractive_indices": [2.141, 2.231, 2.236], "birefringence": 0.095, "reflectance_below_the_gap": 0.141, "electronic_polarisability_Å3_per_formula_unit": 4.75, "static_permittivity_tensor": [[22.5, 0, 1.3], [0, 21.0, 0], [1.3, 0, 16.8]], "electronic_permittivity_tensor": [[4.94, 0, 0.15], [0, 4.98, 0], [0.15, 0, 4.65]], "born_charges_e": [{"site": "Zr", "mean": 5.3, "tensor": [[5.49, 0.39, 0.22], [0.14, 5.5, -0.16], [0.22, -0.36, 4.92]]}, {"site": "O1", "mean": -2.62, "tensor": [[-2.46, -0.19, -0.02], [-0.23, -2.79, -0.39], [-0.03, -0.4, -2.61]]}, {"site": "O2", "mean": -2.68, "tensor": [[-3.03, 1.16, -0.2], [1.41, -2.71, -0.66], [-0.19, -0.69, -2.31]]}], "infrared_active_frequencies_cm-1": [175, 218, 242, 252, 296, 310, 338, 344, 393, 406, 476, 480, 565, 637, 713], "permittivity_that_each_adds": [0.02, 1.67, 0.13, 1.56, 0.1, 4.03, 1.4, 2.54, 1.66, 0.73, 0.37, 0.67, 0.19, 0.0, 0.16], "other_optical_frequencies_cm-1": [102, 171, 174, 186, 221, 302, 321, 328, 340, 377, 379, 467, 491, 534, 545, 602, 626, 748], "highest_polar_longitudinal_frequency_cm-1": 806}, "measured": ["Measured on ZrO2 (phase not stated): electronic permittivity 4.8 (refractive index squared).", "Measured on ZrO2 (phase not stated): electronic permittivity 4.8 (from refractive index squared).", "Measured: highest zone-centre phonon 757 cm⁻¹ (monoclinic, highest Raman-active mode, Raman spectroscopy).", "Measured: highest zone-centre phonon 753 cm⁻¹ (monoclinic, powder, Raman spectroscopy).", "Measured: refractive index 2.13 (monoclinic, at 589 nm).", "Measured: refractive index 2.2 (baddeleyite, at 589 nm).", "Measured: size of the birefringence 0.07 (baddeleyite, single crystal, at 589 nm).", "Measured: size of the birefringence 0.07 (baddeleyite, greatest minus least index).", "Measured: static permittivity 25 (monoclinic).", "Measured on ZrO2 (fluorite, Fm-3m): zone-centre LO phonon 680 cm⁻¹."], "structure": {"cell": {"a": 5.154, "b": 5.226, "c": 5.331, "beta": 99.41}, "sites": [["Zr", "4e", 0.2239, 0.0421, 0.2903], ["O", "4e", 0.0503, 0.7573, 0.0222], ["O", "4e", 0.4311, 0.1671, 0.6554]], "relaxed_in": "r²SCAN", "starting_structure": "a calculated one from the Open Quantum Materials Database"}, "ground_state": {"method": "r²SCAN", "program": "dft", "energy_above_hull_meV_per_atom": 0, "magnetic_order": "none"}, "notes_on_the_results": {"notes": ["The k-mesh may be coarse for the vibrations. It wasn't refined further, since a small error in their forces would change the static permittivity by under 4%.", "Of the 15.2 that the ions add to the mean permittivity, 4.03 comes from the vibration at 310 cm⁻¹ (kinetic energy 82% O and 18% Zr), 2.54 from that at 344 cm⁻¹ (58% O and 42% Zr) and 1.67 from that at 218 cm⁻¹ (93% O). The polar vibrations' mean frequency, weighted by what each adds and taken over inverse squares, is 309 cm⁻¹.", "The lowest optical vibration's kinetic energy is 96% O, and the highest one's 99% O.", "The structure's symmetry forbids piezoelectricity.", "The remaining notes are on the crystal's structure and ground state.", "The crystal's relaxation moved far from the starting structure."]}, "run_times": {"this_property": ["r²SCAN DFPT Γ-point phonons, permittivity and Born charges with their ground state (12 atoms, 72 k-points, further k-points of its own for the field's response): 23 s on 16 vCPUs (AMD EPYC)."]}}